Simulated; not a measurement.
{"formula": "Cs3As", "space_group": "P6_3cm", "property": "relaxed structure and ground state", "method": {"name": "rVV10", "program": "VASP 6.6.1", "in_general": "The crystal is relaxed with density functional theory in VASP, a plane-wave PAW code, using rVV10, a nonlocal van der Waals functional, with spin. DFT starts from a learned potential's guess (PET-MAD or PET-OMat) where that lies near the starting structure, and from the starting structure too where the guess goes far. A few collinear magnetic orders are tried wherever a moment survives, and the relaxation keeps the starting symmetry unless such an order lowers it. All this is at 0 K, for perfectly ordered crystals, without zero-point energy, spin–orbit coupling or a Hubbard U. VASP gives the energies, forces and stresses, and our own optimiser moves the atoms and the cell, with the stress corrected for the finite cutoff."}, "values": {"volume_Å3_per_atom": 47.44, "density_g_per_cm3": 4.14, "formation_energy_eV_per_atom": -0.379, "band_gap_eV": 0.0, "magnetic_order": "none"}, "structure": {"cell": {"a": 10.819, "c": 11.232}, "sites": [["Cs", "2a", 0, 0, 0], ["Cs", "4b", "1/3", "2/3", 0.1427], ["Cs", "6c", 0.2881, 0, 0.2509], ["Cs", "6c", 0.3725, 0, 0.9195], ["As", "6c", 0.3267, 0, 0.5844]], "relaxed_in": "rVV10", "starting_structure": "a measured one from the Crystallography Open Database", "before_relaxation": {"space_group": "P6_3cm", "cell": {"a": 10.783, "c": 11.147}, "sites": [["Cs", "2a", 0, 0, 0], ["Cs", "4b", "1/3", "2/3", 0.1258], ["Cs", "6c", 0.2957, 0, 0.2427], ["Cs", "6c", 0.3669, 0, 0.9112], ["As", "6c", 0.3284, 0, 0.5773]]}}, "measured": ["Measured at an unlisted temperature: a = 10.783 Å and c = 11.147 Å (Hirt and Deiseroth, Zeitschrift für Kristallographie - New Crystal Structures 218, 6, 2003; COD 8100296). The relaxed volume is 1.4% larger. In the measured cell, the relaxed fractional coordinates put every atom within 0.10 Å of its measured place."], "notes_on_the_results": {"notes": ["Relaxed Cs₃As: space group P6_3cm, 24 atoms in the primitive cell, 47.44 Å³ per atom, 4.14 g/cm³", "Neighbours: Cs1 has 3 As at 3.66 Å [CsAs₃, with angles of 114°]. Cs2 has 3 As at 3.70 Å [CsAs₃, with angles of 117°]. Cs3 has 3 As (1 at 3.77 and 2 at 3.83 Å) and 1 Cs at 3.83 Å [CsAs₃, with angles of 106 and 122°; 1 more As at 4.57 Å]. Cs4 has 4 As (1 at 3.74, 1 at 3.80 and 2 at 4.23 Å) and 7 Cs at 3.83 to 4.24 Å [CsAs₄ tetrahedron, uneven bonds, angles 93 to 127°]. As has 10 Cs at 3.66 to 4.23 Å.", "Formation energy: −0.379 eV per atom, from bcc Cs (space group Im-3m) and grey As (space group R-3m).", "Magnetism: no moments survive from a start with parallel spins.", "Band gap (rVV10): none, as the valence and conduction bands overlap, by at least 0.04 eV. The density of states at the Fermi level, averaged over about 0.1 eV, is 0.09 per eV per atom."]}, "run_times": {"this_calculation": ["VASP, rVV10 single point (24 atoms, 2×2×2 k-mesh, spin-polarised, light settings): 3.6 min on 32 vCPUs (AMD EPYC).", "The learned potential PET-OMat, finite-difference Hessian to precondition DFT's relaxation, 2 runs (24 atoms): 8 to 12 s each on 4 vCPUs (AMD EPYC).", "VASP, rVV10 relaxation, 2 runs (24 atoms): 16 min (3×3×3 k-mesh, 5 steps) and 33 min (4×4×4 k-mesh, 3 steps) on 32 vCPUs (AMD EPYC).", "VASP, rVV10 single point with band energies (24 atoms, 4×4×4 k-mesh, bands at 105 k-points): 31 min on 32 vCPUs (AMD EPYC).", "Together these used 44 vCPU-hours."]}}